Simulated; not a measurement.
{"conductor": "RuAl (CsCl type)", "space_group": "Pm-3m (221)", "shape": "a free-standing (100) film with both faces ending in Al", "atoms_in_the_bare_cut's_repeat": "Al3Ru2", "cover_on_the_upper_face": "H", "nominal_thickness_nm_at_r²SCAN's_lattice": 0.75, "series": ["The (100) films of RuAl (CsCl type) with both faces ending in Al, with H on the upper face", "Covers on the 0.75 nm (100) film of RuAl (CsCl type) with both faces ending in Al"], "about": "The ballistic conductance counts the channels that are open along the current, with the atoms at rest. It's the most that this perfect periodic structure could pass, with ideal contacts, and isn't a resistivity: a real line conducts far less once it's longer than a mean free path, and roughness can scatter its surface's states most.", "method": "Plane-wave PAW DFT in VASP, in r²SCAN, PBEsol and RPBE, at 450 eV, with the datasets H, Al and Ru_pv, about 13 Å of vacuum and no dipole correction. The structure is r²SCAN's, and in PBEsol and RPBE it's scaled evenly to that method's own bulk volume, without being relaxed again. The self-consistent run, which gives the work function, has a Gaussian smearing of 0.06 eV, and k-points that span 60 Å or more. In its fixed potential we took the bands and their slopes at 198 k-points in r²SCAN, on a mesh that is 2 times as fine near the Fermi level. Our own script then continued each level linearly across its cell of that mesh, found the chemical potential at 300 K, and averaged the number of open channels over the electrons' energies. The bulk's values are calculated likewise, along the same direction. The nominal thickness is that of a layer that holds the conductor's atoms at the bulk's mean volume for an atom. The adsorption energy is over the bare film and half of a molecule of H2, at 0 K and with no zero-point energy, so a negative one binds. 1 fΩ m² is 10⁻¹⁵ Ω m², and one quantum is 77.5 µS.", "structure_found_by": "It's a flat cut through the crystal. It keeps r²SCAN's bulk lattice along its plane, in the shortest repeat. PBEsol relaxed all its atoms, both as cut and from a shaken start with no symmetry. The shaken one ended no lower, to within 4 meV, so r²SCAN then relaxed the other. Longer repeats and other packings weren't searched, so it needn't be the lowest form, and a real film might reconstruct or break up. One H atom in each 2 of those repeats was then set on the upper face at 6 places in turn, and the whole film was shaken and relaxed in PBEsol. Those ended up to 0.98 eV apart, and r²SCAN relaxed the lowest, in any symmetry that it nearly had and that cost it no energy. It did the same for the next that was over 0.02 eV higher, and this is the lower of the two. Other coverages, other orders and starts beneath the face weren't tried. The cover has one atom in every 2 repeats of the bare film, or 5.6 per nm². It's perfectly ordered, so it changes the bands but scatters nothing. Its atoms lie 4.2 Å apart, in rows that are 4.2 Å apart and run at 45° to [010] and 0° to [011]. r²SCAN's relaxation has 0.1 eV of smearing, and k-points that span 40 Å or more. With those it also tried a start with parallel moments and one with mixed signs. No moment of 0.1 μB stayed that lowers the cell by 3 meV, so the final runs start with no spin.", "tests": "Our sums gave free electrons' exact conductance within 1% in one, two and three dimensions, but they can miscount at a node or a small gap, usually upwards, unless the mesh there is very fine. Several metals' bulk conductances are within about 1% of those that a second code, our DFT code, gave by another method, and CoSi's and CuAl2's within 3%. A finer mesh moved most tested bulks' by at most about 1%. In seven films, of Cu, Ru, Mo, NiAl, MoP, CoSi and NbAs, a cutoff of 600 eV, 5 Å more vacuum, denser k-points or a finer mesh for the bands moved r²SCAN's conductance by at most 1.1%, its excess energy by 0.4% and its work function by 0.03 eV (0.7%). ", "lab_check": "The conductance hasn't been checked against measurements. The work functions missed our check, on 24 clean faces of ten elements, in films of 1.5 nm or more, against Derry, Kern and Worth's recommended values (as arXiv:1902.07811 quotes them). On average r²SCAN's were 0.28 eV (5.9%) off, PBEsol's 0.20 eV (4.2%) and RPBE's 0.41 eV (8.7%), mostly too low, where our mark was 5%. Their changes between faces were 38 to 43% off, against a mark of 35%, though about 89% had the right sign.", "results": {"r²SCAN": {"ballistic_conductance_along": {"[010]": {"in_quanta_of_2e2_over_h_per_nm_of_width": 4.84, "per_area_of_the_cross_section_per_fOhm_m2": 0.503, "the_bulk's_per_fOhm_m2": 1.27, "over_the_bulk's": 0.397, "over_the_bare_film's": 1.01, "quanta_with_the_chemical_potential_shifted_by_eV": {"-0.2": 6.71, "-0.1": 5.59, "+0.1": 4.36, "+0.2": 4.19}, "conductivity_over_the_bulk's_if_all_states_had_one_lifetime": 0.376}, "[011]": {"in_quanta_of_2e2_over_h_per_nm_of_width": 5.26, "per_area_of_the_cross_section_per_fOhm_m2": 0.547, "the_bulk's_per_fOhm_m2": 1.36, "over_the_bulk's": 0.402, "over_the_bare_film's": 1.15, "quanta_with_the_chemical_potential_shifted_by_eV": {"-0.2": 6.74, "-0.1": 5.93, "+0.1": 4.8, "+0.2": 4.61}, "conductivity_over_the_bulk's_if_all_states_had_one_lifetime": 0.376}}, "density_of_states_at_the_chemical_potential_per_eV_and_atom_of_the_conductor": 0.317, "the_bulk's_density_of_states": 0.773, "mean_of_the_two_faces'_work_functions_eV": 4.28, "adsorption_energy_eV_per_atom": -0.03}, "PBEsol": {"lengths_scaled_by": 0.9978, "ballistic_conductance_along": {"[010]": {"in_quanta_of_2e2_over_h_per_nm_of_width": 4.91, "per_area_of_the_cross_section_per_fOhm_m2": 0.511, "the_bulk's_per_fOhm_m2": 1.28, "over_the_bulk's": 0.399, "over_the_bare_film's": 1.0, "quanta_with_the_chemical_potential_shifted_by_eV": {"-0.2": 7.42, "-0.1": 5.74, "+0.1": 4.4, "+0.2": 4.26}, "conductivity_over_the_bulk's_if_all_states_had_one_lifetime": 0.376}, "[011]": {"in_quanta_of_2e2_over_h_per_nm_of_width": 5.3, "per_area_of_the_cross_section_per_fOhm_m2": 0.552, "the_bulk's_per_fOhm_m2": 1.37, "over_the_bulk's": 0.403, "over_the_bare_film's": 1.14, "quanta_with_the_chemical_potential_shifted_by_eV": {"-0.2": 7.43, "-0.1": 5.99, "+0.1": 4.79, "+0.2": 4.63}, "conductivity_over_the_bulk's_if_all_states_had_one_lifetime": 0.376}}, "density_of_states_at_the_chemical_potential_per_eV_and_atom_of_the_conductor": 0.333, "the_bulk's_density_of_states": 0.794, "mean_of_the_two_faces'_work_functions_eV": 4.26, "adsorption_energy_eV_per_atom": -0.07}, "RPBE": {"lengths_scaled_by": 1.0125, "ballistic_conductance_along": {"[010]": {"in_quanta_of_2e2_over_h_per_nm_of_width": 4.79, "per_area_of_the_cross_section_per_fOhm_m2": 0.492, "the_bulk's_per_fOhm_m2": 1.24, "over_the_bulk's": 0.396, "over_the_bare_film's": 1.01, "quanta_with_the_chemical_potential_shifted_by_eV": {"-0.2": 7.8, "-0.1": 5.7, "+0.1": 4.28, "+0.2": 4.14}, "conductivity_over_the_bulk's_if_all_states_had_one_lifetime": 0.374}, "[011]": {"in_quanta_of_2e2_over_h_per_nm_of_width": 5.18, "per_area_of_the_cross_section_per_fOhm_m2": 0.532, "the_bulk's_per_fOhm_m2": 1.33, "over_the_bulk's": 0.401, "over_the_bare_film's": 1.15, "quanta_with_the_chemical_potential_shifted_by_eV": {"-0.2": 7.64, "-0.1": 5.94, "+0.1": 4.66, "+0.2": 4.5}, "conductivity_over_the_bulk's_if_all_states_had_one_lifetime": 0.374}}, "density_of_states_at_the_chemical_potential_per_eV_and_atom_of_the_conductor": 0.362, "the_bulk's_density_of_states": 0.855, "mean_of_the_two_faces'_work_functions_eV": 4.17, "adsorption_energy_eV_per_atom": -0.01}}, "agreement_on_the_conductance_per_area": {"[010]": {"range_across_methods_as_percent_of_their_mean": 4, "it_is": "below the bulk's in every method"}, "[011]": {"range_across_methods_as_percent_of_their_mean": 4, "it_is": "below the bulk's in every method"}}, "inside_the_film": {"about": "In r²SCAN. The shares of the conductance along [010] weigh each state by its projections on the atoms' spheres, which favour d orbitals.", "layers": 5, "spacings_of_the_top_layers_in_the_bulk_and_here_A": [[1.492, 1.384], [1.492, 1.509], [1.492, 1.576]], "the_cover": {"atoms_per_nm2": 5.6, "height_over_the_conductor's_highest_atom_A": 1.6, "bonds_within_1.25_times_its_shortest_A": {"Al": [1.6]}, "percent_of_the_conductance": 0.3}, "percent_of_the_conductance_by_layer_from_the_top": [["Al2", 2.0], ["Ru2", 63.6], ["Al2", 1.4], ["Ru2", 31.3], ["Al2", 1.3]]}, "structure_in_r²SCAN": {"repeat_A": [[2.983, 2.983, 0.0], [-2.983, 2.983, 0.0]], "currents'_directions": {"[010]": [1.0, 0.0, 0.0], "[011]": [0.707, 0.707, 0.0]}, "atoms_A": [["Al", 1.407, 1.471, 7.609], ["Ru", 2.898, 2.962, 8.83], ["Al", 1.407, 1.471, 10.422], ["Ru", 2.898, 2.962, 11.915], ["Al", 1.407, 1.471, 13.432], ["Al", 1.407, 4.454, 7.597], ["Ru", 2.898, 5.945, 8.83], ["Al", 1.407, 4.454, 10.39], ["Ru", 2.898, 5.945, 11.915], ["Al", 1.407, 4.454, 13.167], ["H", 1.407, 1.471, 15.035]]}, "run_times": ["r²SCAN relaxation of a bulk crystal, in VASP, 3 runs (1 to 2 atoms): 12 to 28 s each on 16 vCPUs (AMD EPYC).", "r²SCAN bands of a bulk crystal, in VASP (2 atoms): 431 s on 16 vCPUs (Intel Xeon).", "PBEsol relaxation of a bulk crystal, in VASP, 4 runs (1 to 2 atoms): 6 to 12 s each on 16 vCPUs (AMD EPYC, Intel Xeon).", "PBEsol bands of a bulk crystal, in VASP (2 atoms): 132 s on 16 vCPUs (Intel Xeon).", "RPBE relaxation of a bulk crystal, in VASP, 4 runs (1 to 2 atoms): 6 to 16 s each on 16 vCPUs (AMD EPYC).", "RPBE bands of a bulk crystal, in VASP (2 atoms): 176 s on 16 vCPUs (Intel Xeon).", "PBEsol relaxation of a film, in VASP, 10 runs (5 to 11 atoms): 30 to 1,049 s each on 16 vCPUs (AMD EPYC, Intel Xeon).", "r²SCAN relaxation of a film, in VASP, 3 runs (5 to 11 atoms): 105 to 206 s each on 16 vCPUs (AMD EPYC).", "r²SCAN single point of a film, in VASP, 7 runs (5 to 11 atoms): 89 to 574 s each on 16 vCPUs (AMD EPYC).", "r²SCAN bands of a film, in VASP, 2 runs (5 to 11 atoms): 414 to 1,186 s each on 16 vCPUs (Intel Xeon).", "r²SCAN single point of a bulk crystal, in VASP, 2 runs (1 to 2 atoms): 20 to 62 s each on 16 vCPUs (AMD EPYC, Intel Xeon).", "PBEsol bands of a film, in VASP, 2 runs (5 to 11 atoms): 244 to 530 s each on 16 vCPUs (Intel Xeon).", "PBEsol single point of a bulk crystal, in VASP, 2 runs (1 to 2 atoms): 5 to 20 s each on 16 vCPUs (AMD EPYC).", "RPBE bands of a film, in VASP, 2 runs (5 to 11 atoms): 190 to 521 s each on 16 vCPUs (AMD EPYC, Intel Xeon).", "RPBE single point of a bulk crystal, in VASP, 2 runs (1 to 2 atoms): 37 to 64 s each on 16 vCPUs (AMD EPYC).", "r²SCAN relaxation of a molecule, in VASP, 2 runs (2 atoms): 26 to 31 s each on 16 vCPUs (AMD EPYC).", "r²SCAN single point of a molecule, in VASP (2 atoms): 12 s on 16 vCPUs (AMD EPYC).", "PBEsol single point of a film, in VASP (5 atoms): 39 s on 16 vCPUs (Intel Xeon).", "PBEsol relaxation of a molecule, in VASP, 2 runs (2 atoms): 6 to 11 s each on 16 vCPUs (AMD EPYC, Intel Xeon).", "PBEsol single point of a molecule, in VASP (2 atoms): 7 s on 16 vCPUs (AMD EPYC).", "RPBE single point of a film, in VASP (5 atoms): 58 s on 16 vCPUs (AMD EPYC).", "RPBE relaxation of a molecule, in VASP, 2 runs (2 atoms): 6 to 25 s each on 16 vCPUs (AMD EPYC).", "RPBE single point of a molecule, in VASP (2 atoms): 8 s on 16 vCPUs (AMD EPYC)."]}